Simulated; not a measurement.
{"formula": "Ca2AgZnF8", "space_group": "P-1", "property": "relaxed structure and formation energy", "method": {"name": "r²SCAN", "program": "dft", "known_error": "On oxides and halides in our tests, it missed measured formation enthalpies by 0.07 eV per atom and volumes by 1% on average. Its competing phases and elements may have used one too. Put on one zero, their energies agreed within 0.13 meV per atom in nine of ten, but about one magnetic run in fifty ended in another state."}, "notes": ["A learned potential took the relaxation's first steps, and DFT finished it. No distortion of lower symmetry was looked for, except any that an order of spins or orbitals brings, so the crystal may be unstable against one.", "The hull is built from a list of measured and predicted phases of these elements, in the same method. Most of those were relaxed by a learned potential and then loosely by DFT, which in a few left the potential's cell as it was.", "In our tests the cohesive energies of 22 transition metals missed by 0.4 eV per atom on average, and a compound carries its elements' errors in proportion.", "A label such as F1 counts that element's sites, in the structure's order.", "The formation energy is relative to fcc Ag, fcc Ca, hcp Zn and F₂ molecules.", "Our list of phases has no other structure of this formula, so none was compared.", "r²SCAN can choose the wrong magnetic order, or give one to a crystal that really has none."], "caution": "Some of these results are doubtful; see the notes after them.", "values": {"formation_energy_eV_per_atom": -3.054, "energy_above_hull_meV_per_atom": 54, "cohesive_energy_eV_per_atom": 4.35, "band_gap_eV": 1.3, "gap_is_direct": false, "least_direct_gap_eV": 1.58, "density_g_per_cm3": 4.29, "volume_Å3_per_atom": 13.07, "magnetic_order": "ferromagnetic", "kind_of_order_is_decided_in_this_method": false, "net_moment_μB_per_formula_unit": 1.0, "dimensions_of_bonding": 3, "is_polar": false, "nearest_neighbours_Å": {"Zn–F": 1.98, "Ag–F": 2.09, "Ca–F": 2.31}, "neighbours": {"Ag": "8 F (4 at 2.09 to 2.13 and 4 at 2.69 to 2.73 Å) [distorted AgF₈ cube]", "Ca": "8 F at 2.31 to 2.41 Å [CaF₈ cube]", "Zn": "8 F (4 at 1.98 to 2.00 and 4 at 2.53 to 2.68 Å)", "F1": "1 Zn at 1.98 Å, 2 Ca at 2.32 and 2.38 Å and 1 Ag at 2.73 Å", "F2": "1 Ag at 2.13 Å, 2 Ca at 2.35 and 2.41 Å and 1 Zn at 2.53 Å", "F3": "2 Zn at 2.00 and 2.68 Å and 2 Ca at 2.31 and 2.34 Å", "F4": "2 Ag at 2.09 and 2.69 Å and 2 Ca at 2.33 and 2.38 Å"}, "shortest_distances_of_other_pairs_Å": {"Ca–Zn": 3.48, "Ag–Ca": 3.55, "Ca–Ca": 3.73, "Ag–Zn": 3.83, "Ag–Ag": 3.9, "Zn–Zn": 3.9}, "lowest_mixture_of_other_formulas": [{"formula": "CaAgF4", "space_group": "I4/mcm", "share_of_atoms": 0.5, "formation_energy_eV_per_atom": -2.798, "structure_is_by_analogy": true}, {"formula": "CaF2", "space_group": "Fm-3m", "share_of_atoms": 0.25, "formation_energy_eV_per_atom": -4.245, "structure_is_from": "the Materials Project"}, {"formula": "ZnF2", "space_group": "P4_2/mnm", "share_of_atoms": 0.25, "formation_energy_eV_per_atom": -2.591, "structure_is_from": "the Materials Project"}], "energy_above_that_mixture_meV_per_atom": 54}, "structure": {"cell": {"a": 3.898, "b": 5.313, "c": 7.666, "alpha": 83.89, "beta": 89.34, "gamma": 83.41}, "sites": [["Ag", "1a", 0, 0, 0], ["Ca", "2i", 0.4995, 0.497, 0.2573], ["Zn", "1b", 0, 0, 0.5], ["F", "2i", 0.0469, 0.2468, 0.2914], ["F", "2i", 0.0508, 0.2421, 0.764], ["F", "2i", 0.4315, 0.7643, 0.4766], ["F", "2i", 0.4462, 0.7456, 0.9798]], "relaxed_in": "r²SCAN", "before_relaxation": {"source": "a calculated one from the Alexandria database", "space_group": "P-1", "cell": {"a": 3.977, "b": 5.414, "c": 7.83, "alpha": 83.46, "beta": 89.1, "gamma": 83.12}, "sites": [["Ag", "1a", 0, 0, 0], ["Ca", "2i", 0.4994, 0.4962, 0.2573], ["Zn", "1b", 0, 0, 0.5], ["F", "2i", 0.0501, 0.2477, 0.2939], ["F", "2i", 0.0529, 0.2472, 0.7674], ["F", "2i", 0.4262, 0.7612, 0.4751], ["F", "2i", 0.4409, 0.7421, 0.9784]]}}, "notes_on_the_results": {"notes": ["Another state ties with parallel spins, which are shown by convention.", "Through its 8 F, Ag shares edges with 2 Ag, 8 Ca and 2 Zn. Through its 8 F, Ca shares edges with 4 Ag, 4 Ca and 4 Zn. Through its 8 F, Zn shares edges with 2 Ag, 8 Ca and 2 Zn.", "The magnetic order is undecided, since the lowest states are too close to rank with confidence.", "The gap depends on the order: in r²SCAN and on the same k-points, another state, with opposed spins and no net moment, has a gap that is 0.09 eV wider.", "The band gap runs from the top of the valence bands at the zone-boundary point k = (0.5, 0, 0) in the majority spin to the bottom of the conduction bands at the zone-boundary point k = (0.5, 0.5, 0.5) in the other. The least direct gap within one spin lies at Γ. Here k is in the reciprocal axes of the conventional cell.", "Without a U, the gap in r²SCAN of a compound with moments on an open d shell can be several times too narrow."]}, "run_times": {"relaxation_and_ground_state": ["The learned potential PET-MAD, first guess at the structure, which DFT may not use (12 atoms): 10 s on 4 vCPUs (Intel Xeon).", "r²SCAN single point, 8 runs (12 atoms): from 8 s (40 k-points, light settings) to 22 s (60 k-points, spin-polarised) on 4 vCPUs (AMD EPYC), summing to 1.8 min.", "r²SCAN single point, 10 runs (spin-polarised): from 6 s (24 atoms, 24 k-points, light settings) to 23 s (24 atoms, 120 k-points) on 16 vCPUs (AMD EPYC), summing to 98 s.", "r²SCAN relaxation (12 atoms, 60 k-points, spin-polarised, 5 steps): 12 s on 16 vCPUs (AMD EPYC).", "r²SCAN single point with band energies, 3 runs (12 atoms, 240 k-points, spin-polarised): from 20 s (bands at 15 k-points) to 45 s (bands at 52 k-points) on 16 vCPUs (AMD EPYC), summing to 87 s.", "Together these used 60 vCPU-minutes."]}}